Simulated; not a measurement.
{"formula": "YCu3Rh4O12", "space_group": "Im-3", "property": "band gap under pressure", "method": {"name": "r²SCAN, from cells of slightly less and more volume with the shape and atoms relaxed, at 0 K", "program": "dft", "known_error": "In our tests of r²SCAN on nine mostly stiff crystals without moments, the gap's dE/d ln V was on average 1.0 eV from the measured one and its dE/dP 7 meV per GPa, though a soft crystal's error per GPa can be many times that."}, "notes": ["The remaining notes are on the crystal's structure and ground state.", "r²SCAN binds monovalent Cu in oxides too weakly against divalent Cu and the metal, by about 0.1 eV for each Cu atom in our test against measurement. So it makes Cu₂O unstable against CuO and Cu, though the real one is stable.", "r²SCAN puts Cu's and Ag's filled d levels too high, so such a compound's gap is typically 0.8 to 1.5 eV too narrow, and can close."], "caution": "Some of these results are doubtful; see the notes after them.", "values": {"gap_slope_with_pressure_meV_per_GPa": -2.1, "gap_slope_with_log_volume_eV": 0.5, "least_direct_gap_slope_with_log_volume_eV": -0.07, "hydrostatic_bulk_modulus_GPa": 239}, "structure": {"cell": {"a": 7.404}, "sites": [["Y", "2a", 0, 0, 0], ["Cu", "6b", 0, 0.5, 0.5], ["Rh", "8c", 0.25, 0.25, 0.25], ["O", "24g", 0, 0.1631, 0.3049]], "relaxed_in": "r²SCAN", "starting_structure": "a calculated one from the Alexandria database"}, "ground_state": {"method": "r²SCAN", "program": "dft", "energy_above_hull_meV_per_atom": 26, "band_gap_eV": 0.06, "magnetic_order": "none"}, "notes_on_the_results": {"notes": ["With 1% less and more volume (steps of 0.01 in ln V), and the shape and atoms relaxed, the pressure changes by +2.45 and −2.34 GPa, which is a bulk modulus of 239 GPa.", "The r²SCAN gap changes by −5 meV when squeezed and by +5 meV when stretched, so dE/d ln V is 0.50 eV and dE/dP is −2.1 meV per GPa.", "The least direct gap changes by +1 meV when squeezed and by −1 meV when stretched, so its dE/d ln V is −0.07 eV and its dE/dP is 0.3 meV per GPa.", "A slope of under 1 eV in the volume is within the method's error, so even its sign is unsure."]}, "run_times": {"this_property": ["r²SCAN relaxation in a fixed cell, 3 runs (20 atoms, 8×8×8 k-mesh): from 12 s (1 step) to 19 s (4 steps) on 16 vCPUs (Intel Xeon), summing to 44 s.", "r²SCAN single point with band energies, 3 runs (20 atoms, 6×6×6 k-mesh): from 7 s to 16 s (both of those: bands at 64 k-points) on 16 vCPUs (Intel Xeon), summing to 37 s.", "Together these used 22 vCPU-minutes."]}}